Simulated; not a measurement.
{"formula": "Cs2RhBr2F4", "space_group": "I4/mmm", "property": "relaxed structure and formation energy", "method": {"name": "r²SCAN+rVV10", "program": "dft"}, "notes": ["A learned potential took the relaxation's first steps, and DFT finished it. No distortion of lower symmetry was looked for, except any that an order of spins or orbitals brings, so the crystal may be unstable against one.", "The hull is built from a list of measured and predicted phases of these elements, in the same method. Most of those were relaxed by a learned potential and then loosely by DFT, which in a few left the potential's cell as it was.", "In our tests the cohesive energies of 22 transition metals missed by 0.4 eV per atom on average, and a compound carries its elements' errors in proportion.", "The formation energy is relative to bcc Cs, fcc Rh, solid Br₂ and F₂ molecules.", "Our list of phases has no other structure of this formula, so none was compared.", "Without a U, the gap in r²SCAN+rVV10 of a compound with moments on an open d shell can be several times too narrow.", "The calculation leaves out spin–orbit coupling, which is strong on Rh, and can change or remove the moments, and with them the order and any gap.", "r²SCAN+rVV10 can choose the wrong magnetic order, or give one to a crystal that really has none."], "caution": "Some of these results are doubtful; see the notes after them.", "structure": {"cell": {"a": 7.105, "c": 8.318}, "sites": [["Cs", "4d", 0, 0.5, 0.25], ["Rh", "2a", 0, 0, 0], ["Br", "4e", 0, 0, 0.2986], ["F", "8h", 0.1907, 0.1907, 0]], "relaxed_in": "r²SCAN+rVV10", "before_relaxation": {"source": "a calculated one from the Alexandria database", "space_group": "I4/mmm", "cell": {"a": 7.321, "c": 8.695}, "sites": [["Cs", "4d", 0, 0.5, 0.25], ["Rh", "2a", 0, 0, 0], ["Br", "4e", 0, 0, 0.2873], ["F", "8h", 0.1896, 0.1896, 0]]}}, "values": {"formation_energy_eV_per_atom": -2.05, "energy_above_hull_meV_per_atom": 34, "cohesive_energy_eV_per_atom": 3.59, "band_gap_eV": 0.35, "gap_is_direct": true, "least_direct_gap_eV": 0.35, "density_g_per_cm3": 4.78, "volume_Å3_per_atom": 23.32, "magnetic_order": "ferromagnetic", "kind_of_order_is_decided_in_this_method": false, "net_moment_μB_per_formula_unit": 1.0, "dimensions_of_bonding": 3, "is_polar": false, "nearest_neighbours_Å": {"Rh–F": 1.92, "Rh–Br": 2.48, "Cs–F": 3.31}, "neighbours": {"Cs": "8 F at 3.31 Å and 4 Br at 3.58 Å", "Rh": "4 F at 1.92 Å and 2 Br at 2.48 Å [RhF₄Br₂ octahedron]", "Br": "1 Rh at 2.48 Å and 4 Cs at 3.58 Å", "F": "1 Rh at 1.92 Å and 4 Cs at 3.31 Å"}, "lowest_mixture_of_other_formulas": [{"formula": "Cs2RhF6", "space_group": "P-3m1", "share_of_atoms": 0.667, "formation_energy_eV_per_atom": -2.516, "structure_is_from": "the Materials Project"}, {"formula": "Cs3Rh2Br9", "space_group": "P6_3/mmc", "share_of_atoms": 0.259, "formation_energy_eV_per_atom": -1.253, "structure_is_from": "Alexandria"}, {"formula": "CsBr3", "space_group": "Pnma", "share_of_atoms": 0.074, "formation_energy_eV_per_atom": -1.102, "structure_is_from": "the Materials Project"}], "energy_above_that_mixture_meV_per_atom": 34}, "notes_on_the_results": {"notes": ["Another state ties with parallel spins, which are shown by convention.", "The lowest orders that were compared lie within 1 meV per magnetic atom of each other, so in this method the crystal would order only below about 10 K, if at all, unless other pairs of spins couple more strongly.", "The magnetic order is undecided, since the lowest states are too close to rank with confidence.", "The gap depends on the order: in r²SCAN+rVV10 and on the same k-points, another state, with opposed spins and no net moment, has a gap that is 0.09 eV wider.", "The band gap is direct, at the zone-boundary point k = (0, 0, 1). Both edges of the gap belong to the minority spin. Here k is in the reciprocal axes of the conventional cell."], "on_the_method": {"known_error": "On compounds with a large volume per atom in our tests, it missed measured formation enthalpies by 0.06 eV per atom and volumes by 1.7% on average. Its competing phases and elements may have used any of our builds. Put on one zero, their energies agreed within 0.13 meV per atom in nine of ten, but about one magnetic run in fifty ended in another state."}}, "run_times": {"relaxation_and_ground_state": ["The learned potential PET-MAD, first guess at the structure, which DFT may not use (9 atoms): 15 s on 4 vCPUs (AMD EPYC).", "r²SCAN+rVV10 single point, 8 runs: from 6 s (9 atoms, 75 k-points, light settings) to 25 s (18 atoms, 32 k-points, spin-polarised, light settings) on 4 vCPUs (Intel Xeon), summing to 2.0 min.", "r²SCAN+rVV10 single point, 2 runs (18 atoms, spin-polarised): 8 s (32 k-points, light settings) and 18 s (108 k-points) on 16 vCPUs (Intel Xeon).", "r²SCAN+rVV10 relaxation (9 atoms, 5×5×5 k-mesh, spin-polarised, 5 steps): 13 s on 16 vCPUs (Intel Xeon).", "r²SCAN+rVV10 single point with band energies (9 atoms, 6×6×6 k-mesh, bands at 59 k-points, spin-polarised): 14 s on 16 vCPUs (Intel Xeon).", "r²SCAN+rVV10 single point with band energies (9 atoms, 6×6×6 k-mesh, bands at 3 k-points, spin-polarised): 24 s on 4 vCPUs (Intel Xeon).", "Together these used 25 vCPU-minutes."]}}